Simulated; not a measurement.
{"what": "Modifying a surface, as before an etch: added HCl, on bare amorphous HfO₂", "coverage": "3 HCl molecules in the cell, which is 2.5 per nm²", "series": "The coverage changes, through 1, 3, 6, 9, 12 and 18 in the cell.", "method": "Plane-wave PAW DFT in our DFT code, with a smooth cutoff centred on 570 eV, a Γ-centred 2×2 mesh, a dipole correction, and Gaussian smearing of 0.02 eV, extrapolated to zero. Slabs and gases were relaxed in r²SCAN+rVV10. RPBE, rev-vdW-DF2 and HSE06 are single points on the r²SCAN+rVV10 structures and lattice, and of those only rev-vdW-DF2 has dispersion. The cell keeps the untreated lattice, so a modified layer can be strained. Energies have no zero-point, thermal or spin–orbit terms, and none is a barrier. Each slab's energy had a search for lower electronic states, spin-polarised ones included (a lighter one in HSE06). Each gas is the lowest of a few shapes, in each functional's own lowest spin, which needn't be the measured ground state.", "starting_surface": "Hf₂₈H₆O₅₉, over 119.5 Å². The slab was cut from a glass that the learned potential PET-MAD-S 1.6 quenched from the melt, and that r²SCAN+rVV10 relaxed to zero stress. Its lower part is held, and carries three split water molecules. That potential placed the water, and annealed the slab, and r²SCAN+rVV10 then chose among several forms. This is one patch of 1.2 nm² of one glass, whose sites differ from each other and from other patches'.", "search": "Basin hopping with short anneals, on the learned potentials PET-MAD-XS and PET-MAD-S (1.6), which have no spin, tried 5,541 structures, with the added atoms on the surface, in its bonds and beneath it. The lowest structures at a neighbouring coverage (after a further search) and with other added elements were also tried here, first on a learned potential. The surface's own atoms could move, but none was added or lost. A structure didn't count if a molecule had come off (but for a hydride that hydrogen bonds hold), if two like added atoms had bonded, if one lay among the held atoms, or if it stood over 6 Å above the starting top. DFT calculated 16 of them and relaxed 11, with PET-MAD-S choosing the optimiser's steps. The lowest in this cell needn't be the real surface's form, nor one that it can reach.", "known_errors": "This surface's values haven't been checked against measurements. On elemental metals, r²SCAN+rVV10 overbound 14 measured adatoms by a mean 12% of their bonds (0.41 eV), and RPBE erred by 5%. Against nine measured enthalpies of reactions among main-group gases, the bare electronic energies were off by a mean 2% (0.16 eV) in r²SCAN+rVV10, 8% in RPBE, 5% in rev-vdW-DF2 and 2% in HSE06. Against four of tungsten's fluorides, which also lack spin–orbit coupling, r²SCAN+rVV10 overbound by a mean 7% (0.9 eV). Removal energies haven't been checked against measurements, and aren't etch rates. They can jump by several eV between coverages, with how well the hole heals. Of about 1,600 whose remaining atoms another calculation also reached, a fifth were over 10% lower with the rest in its lowest known form. RPBE's removal energies can be far below the others'. In one test each on Si, TiN and HfO₂, relaxing the slabs in RPBE at its own volume raised them by 1, 5 and 19% (up to 0.65 eV), which closed under a fifth of that difference. A second search, twice as hard and from another seed, ended over 0.05 eV a cell above or below the first in 3 of 78 plain overlayers, and in 33 of 76 rebuilt layers. Those 33 differed by a median 3% of the mean reaction energy (0.04 eV), and four by over 10%. On the same structures and one k-point, VASP differed from our DFT code by a mean 0.7% in both 173 reaction energies (0.01 eV) and 100 removal energies (0.03 eV). Lower structures can still have been missed. A rebuilt layer's shift of levels depends on the structure that its search ended in, which all the methods share. In 76 such layers a second search moved it by a mean 22% (0.24 eV) in r²SCAN+rVV10, and by up to 2 eV, with a change of sign. It moved 78 plain overlayers' shifts by a mean 4%, and seven of those by 0.05 to 0.5 eV.", "lowest_structure_in_r²SCAN+rVV10": "Back bonds broken in the cell: 1. Added atoms that lie beneath a neighbour, other than H on N, O or a halogen: 0. Still whole: 0 of the 3 HCl. New bonds among the surface's own atoms: 3 Hf–O. A structure with no broken back bond, and no added atom beneath a neighbour, is within 0.01 eV for each added atom, which is too near to rank.", "reaction_energies_eV (negative is downhill)": [{"reaction": "HCl(g) → HCl(surface, split or whole)", "mean_from_the_starting_surface": {"r²SCAN+rVV10": -2.1, "RPBE": -1.15, "rev-vdW-DF2": -1.81, "HSE06": -1.76}, "methods_on_its_sign": "they agree", "mean_from_1_to_3_in_the_cell": {"r²SCAN+rVV10": -1.78, "RPBE": -0.81, "rev-vdW-DF2": -1.5, "HSE06": -1.41}}], "taking_off_an_atom": {"about": "The energy to take one atom of the surface into the gas, alone or with ligands from within 5 Å. PET-MAD-S ranked up to 12 unlike atoms that have enough within that reach, mostly with only their own and the nearest others, and DFT relaxed what the easiest of those left behind. That had no further search, so each value is an upper bound on its reaction's energy in this cell. A lone atom was taken from a modified site. Bonds and moves are net changes, since a like atom can drop into the hole. Only these products were tried.", "from_this_surface": [{"leaves_as": "H₂O(g)", "its_unpaired_electrons_in_r²SCAN+rVV10": 0, "energy_eV": {"r²SCAN+rVV10": 1.5, "RPBE": 0.67, "rev-vdW-DF2": 1.29, "HSE06": 1.17}, "methods_on_the_sign": "they agree", "bonds_cut": {"Hf–O": 2, "O–H": 1}, "net_bonds_gained_by_the_rest": {"Hf–Cl": 1}, "its_ligands": "It had 1 of its 2 ligands, and took 1 from other atoms.", "atoms_tried": 9, "largest_move_of_the_rest_Å": 2.69}]}, "the_modified_layer": {"about": "All in r²SCAN+rVV10, as means over each group. For the surface's own atoms, two numbers are the values before and after the modification. Bonds are judged by distance. A back bond joins two of the starting surface's atoms, other than H and terminal groups, and counts as broken once it's 25% longer or another atom has gone into it. ICOHP (more negative for a stronger covalent bond, and not a bond energy) and the bond order ICOBI come from our DFT code's own, still provisional projection, and compare only between bonds of the same elements. Bader's charges are left out where their basins are in doubt. Löwdin's depend on the projection, and show only trends.", "added_atoms": [{"atoms": "2 Cl, bonded to 2 Hf", "height_over_those_Å": 1.86, "Bader_charge_e": -0.7, "Löwdin_charge_e": -0.33, "Cl–Hf": {"length_Å": 2.682, "range_Å": [2.54, 2.88], "ICOHP_eV": -2.91, "ICOBI": 0.44}}, {"atoms": "1 Cl, bonded to 1 Hf", "height_over_those_Å": 1.94, "Bader_charge_e": -0.74, "Löwdin_charge_e": -0.47, "Cl–Hf": {"length_Å": 2.538, "ICOHP_eV": -3.96, "ICOBI": 0.61}}, {"atoms": "3 H, bonded to 1 O", "height_over_those_Å": 0.4, "Bader_charge_e": 0.61, "Löwdin_charge_e": 0.41, "H–O": {"length_Å": 0.968, "ICOHP_eV": -9.17, "ICOBI": 0.77}}], "lowest_and_highest_added_atom_over_the_starting_top_Å": [-0.23, 0.33], "mean_distance_to_the_nearest_like_added_atom_Å": {"Cl": 4.22, "H": 3.52}, "the_surface's_atoms": [{"atoms": "5 Hf, bonded to 1 Cl of the added atoms", "rise_Å": 0.0, "Bader_charge_e": [2.66, 2.69], "change_of_Löwdin_charge_e": -0.04, "back_bonds_an_atom": {"before": 5.4, "kept": 5.2, "broken": 0.2, "new": {"O": 0.4}}, "kept_back_bonds": {"to": "O", "length_Å": [2.084, 2.131], "ICOHP_eV": [-5.28, -4.67], "ICOBI": [0.674, 0.577]}}, {"atoms": "3 O, bonded to 1 H of the added atoms", "rise_Å": -0.07, "Bader_charge_e": [-1.28, -1.3], "change_of_Löwdin_charge_e": -0.02, "back_bonds_an_atom": {"before": 2.0, "kept": 2.0}, "kept_back_bonds": {"to": "Hf", "length_Å": [1.979, 2.156], "ICOHP_eV": [-6.85, -4.34], "ICOBI": [0.923, 0.517]}}], "broken_back_bonds_in_the_cell": 1}, "levels_eV": {"about": "The edges are the highest filled and lowest empty levels on the mesh, from the vacuum over the top face. The whole slab's are often states of its untreated back, so the upper half's take only levels with a third or more of their weight above about the starting slab's middle, and can jump by 1 eV or more as a level crosses that share. They are a thin slab's, which may be surface states, and aren't the bulk's ionisation energy or electron affinity.", "edges": {"r²SCAN+rVV10": {"before": {"whole_slab": [-7.07, -2.8], "upper_half": [-7.07, -2.8]}, "after": {"whole_slab": [-6.92, -2.69], "upper_half": [-6.92, -2.69]}}, "HSE06": {"before": {"whole_slab": [-7.76, -2.43], "upper_half": [-7.76, -2.43]}, "after": {"whole_slab": [-7.61, -2.29], "upper_half": [-7.61, -2.29]}}}, "rise_of_the_vacuum_level_over_the_held_atoms'_potential": {"r²SCAN+rVV10": -0.04, "RPBE": 0.02, "rev-vdW-DF2": -0.05, "HSE06": -0.05}}, "other_structures": {"others_that_r²SCAN+rVV10_relaxed_to_within_0.01_to_0.2_eV_a_cell": 2, "some_with_other_sites_or_bonds (which needn't be the next lowest)": [{"r²SCAN+rVV10_energy_above_this_one_eV_a_cell": 0.01, "added_atoms": "3 H bonded to 1 O; 2 Cl bonded to 1 Hf; 1 Cl bonded to 2 Hf. Broken bonds of the surface's own: 0. New ones: 1."}]}, "structure": {"about": "Relaxed in r²SCAN+rVV10, in Cartesian Å, and without its 59 deepest atoms.", "cell": [[11.045, 0.0, 0.0], [-0.301, 10.819, 0.0], [0.0, 0.0, 31.0]], "added": ["Cl 3.38 6.46 13.47", "Cl 2.77 2.90 13.46", "H 2.46 10.69 13.40", "Cl 8.52 1.77 13.28", "H 6.56 3.01 13.19", "H 5.58 9.86 12.91"], "others": ["O 5.60 3.12 13.04", "O 3.07 10.63 12.66", "O 5.91 10.71 12.60", "O 6.19 6.03 12.35", "Hf 4.76 1.37 12.04", "Hf 4.83 4.71 11.92", "O 1.00 8.57 11.85", "O 0.93 4.96 11.80", "O 9.59 6.77 11.65", "Hf 1.97 6.80 11.38", "Hf 7.89 0.26 11.33", "O 9.59 10.48 11.32", "Hf 7.60 6.57 11.17", "Hf 1.88 3.21 11.09", "O 1.55 1.18 11.03", "O 7.91 8.64 10.96", "O 6.43 1.81 10.92", "O 3.91 2.86 10.84", "O 3.31 5.30 10.80", "Hf 10.17 8.58 10.79", "O 8.37 4.68 10.73", "Hf 2.24 10.05 10.71", "Hf 10.36 5.11 10.60", "O 4.36 0.17 10.49", "O 3.05 8.10 10.25", "O -0.04 3.12 10.21", "O 8.83 1.74 10.19", "Hf 10.74 1.03 9.96", "O 5.76 4.37 9.96", "O 0.48 6.81 9.92", "O 0.43 9.87 9.72", "Hf 7.44 3.10 9.64", "O 6.72 10.43 9.59", "O 6.77 6.87 9.40"]}, "second_code": {"method": "r²SCAN+rVV10 single points on the same structures, in our DFT code and in VASP (600 eV), in eV. Both use one k-point, so they compare the codes and aren't converged values.", "HCl(g) → HCl(surface, split or whole)": {"our DFT code": -2.09, "VASP": -2.1}, "taking off H₂O(g)": {"our DFT code": 1.5, "VASP": 1.54}}, "run_times": ["r²SCAN+rVV10 relaxation of the starting surface in our DFT code, with other functionals' single points (93 atoms): 1,091 s on 16 vCPUs (AMD EPYC).", "r²SCAN+rVV10 relaxations of a gas in our DFT code, with other functionals' single points, 2 runs (2 to 3 atoms): 291 to 800 s each on 8 vCPUs (AMD EPYC).", "relaxations with the treatment undone, on the learned potential PET-MAD-S (1.6): 44 s on 16 vCPUs (AMD EPYC).", "HSE06 single points in our DFT code, from r²SCAN+rVV10's states (93 atoms): 49 s on one H200.", "basin hopping on the learned potentials PET-MAD-XS and PET-MAD-S (1.6), 3 runs (99 atoms): 1,056 to 2,234 s each on 16 vCPUs (AMD EPYC, Intel Xeon).", "r²SCAN+rVV10 relaxations of a coverage's candidates in our DFT code, with other functionals' single points (99 atoms): 3,193 s on 16 vCPUs (AMD EPYC).", "relaxations with a learned potential, and not DFT, 2 runs (99 atoms): 1 s each on one shared H100.", "r²SCAN+rVV10 relaxations of the surfaces that products leave behind, in our DFT code, with other functionals' single points (96 atoms): 757 s on 16 vCPUs (AMD EPYC).", "HSE06 single points in our DFT code, from r²SCAN+rVV10's states (99 atoms): 6,320 s on 32 vCPUs (Intel Xeon).", "single point with r²SCAN+rVV10 in our DFT code, 3 runs (93 to 99 atoms): 83 to 193 s each on 16 vCPUs (AMD EPYC, Intel Xeon)."]}